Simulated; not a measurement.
{"formula": "Lu3RuO7", "space_group": "Amm2", "property": "shifts of the vibrations at Γ with pressure", "method": {"name": "harmonic modes at Γ, from force constants by displacements in r²SCAN, in cells with 2% less and more volume, with the shape and atoms relaxed, in the same magnetic order", "program": "The DFT code, with our own scripts for the modes and their slopes", "known_error": "We haven't tested a magnet's slopes against measurement, but in 14 insulators without moments, half of 62 measured slopes, all under 10 cm⁻¹ per GPa, were met within 0.4."}, "notes": ["A Grüneisen parameter is −d ln ν/d ln V, and a slope is that times the frequency over the bulk modulus, both at zero pressure and 0 K.", "In our tests, two codes' Grüneisen parameters differed by up to 0.15 for lines above 170 cm⁻¹, and mostly by up to 0.4 for those from 90 to 150, and none under 90 was compared. For a line near 90 cm⁻¹ that pressure softens fast, they were −5.9 and −4.4.", "Polar modes are taken at their transverse frequencies.", "The magnetic order lowers the symmetry, and so splits some lines. Their means are given.", "The remaining notes are on the crystal's structure and ground state.", "r²SCAN can choose the wrong magnetic order, or give one to a crystal that really has none."], "caution": "The crystal's structure or ground state is in some doubt; see the notes after the results.", "values": {"highest_mode_slope_cm-1_per_GPa": 3.6, "highest_mode_gruneisen_parameter": 0.61, "least_gruneisen_parameter_of_modes_from_50_cm-1": -4.6, "modes": [{"frequency_cm-1": 79, "symmetry": "A2", "allowed_in": "Raman", "gruneisen_parameter": -4.6, "slope_cm-1_per_GPa": -2.6, "kinetic_energy_and_motion": "Lu 70%, O 30%"}, {"frequency_cm-1": 79, "symmetry": "B1", "allowed_in": "Raman and infrared", "gruneisen_parameter": -4.4, "slope_cm-1_per_GPa": -2.5, "kinetic_energy_and_motion": "Lu 95%"}, {"frequency_cm-1": 83, "symmetry": "A1", "allowed_in": "Raman and infrared", "gruneisen_parameter": -1.6, "slope_cm-1_per_GPa": -0.9, "kinetic_energy_and_motion": "Lu 91%"}, {"frequency_cm-1": 85, "symmetry": "B2", "allowed_in": "Raman and infrared", "gruneisen_parameter": -0.5, "slope_cm-1_per_GPa": -0.3, "kinetic_energy_and_motion": "Lu 76%"}, {"frequency_cm-1": 90, "symmetry": "A2", "allowed_in": "Raman", "gruneisen_parameter": -0.1, "slope_cm-1_per_GPa": 0.0, "kinetic_energy_and_motion": "Lu 90%"}, {"frequency_cm-1": 95, "symmetry": "A1", "allowed_in": "Raman and infrared", "gruneisen_parameter": 1.0, "slope_cm-1_per_GPa": 0.6, "kinetic_energy_and_motion": "Lu 97%"}, {"frequency_cm-1": 104, "symmetry": "B1", "allowed_in": "Raman and infrared", "gruneisen_parameter": 0.7, "slope_cm-1_per_GPa": 0.5, "kinetic_energy_and_motion": "Lu 91%"}, {"frequency_cm-1": 116, "symmetry": "B2", "allowed_in": "Raman and infrared", "gruneisen_parameter": 2.7, "slope_cm-1_per_GPa": 2.2, "kinetic_energy_and_motion": "Lu 80%, O 19%"}, {"frequency_cm-1": 122, "symmetry": "A1", "allowed_in": "Raman and infrared", "gruneisen_parameter": 2.0, "slope_cm-1_per_GPa": 1.8, "kinetic_energy_and_motion": "Lu 98%"}, {"frequency_cm-1": 126, "symmetry": "A1", "allowed_in": "Raman and infrared", "gruneisen_parameter": -0.2, "slope_cm-1_per_GPa": -0.2, "kinetic_energy_and_motion": "Lu 93%"}, {"frequency_cm-1": 131, "symmetry": "B2", "allowed_in": "Raman and infrared", "gruneisen_parameter": -1.1, "slope_cm-1_per_GPa": -1.0, "kinetic_energy_and_motion": "O 51%, Lu 49%"}, {"frequency_cm-1": 134, "symmetry": "A2", "allowed_in": "Raman", "gruneisen_parameter": 0.2, "slope_cm-1_per_GPa": 0.2, "kinetic_energy_and_motion": "Lu 66%, O 32%"}, {"frequency_cm-1": 155, "symmetry": "B1", "allowed_in": "Raman and infrared", "gruneisen_parameter": 1.2, "slope_cm-1_per_GPa": 1.3, "kinetic_energy_and_motion": "Ru 63%, Lu 30%"}, {"frequency_cm-1": 159, "symmetry": "A1", "allowed_in": "Raman and infrared", "gruneisen_parameter": 0.4, "slope_cm-1_per_GPa": 0.5, "kinetic_energy_and_motion": "Lu 58%, O 26%, Ru 16%"}, {"frequency_cm-1": 163, "symmetry": "A2", "allowed_in": "Raman", "gruneisen_parameter": 0.6, "slope_cm-1_per_GPa": 0.7, "kinetic_energy_and_motion": "Lu 65%, O 34%"}, {"frequency_cm-1": 165, "symmetry": "B1", "allowed_in": "Raman and infrared", "gruneisen_parameter": 1.0, "slope_cm-1_per_GPa": 1.1, "kinetic_energy_and_motion": "Lu 97%"}, {"frequency_cm-1": 169, "symmetry": "B2", "allowed_in": "Raman and infrared", "gruneisen_parameter": 1.1, "slope_cm-1_per_GPa": 1.3, "kinetic_energy_and_motion": "Lu 92%"}, {"frequency_cm-1": 174, "symmetry": "A1", "allowed_in": "Raman and infrared", "gruneisen_parameter": 0.76, "slope_cm-1_per_GPa": 0.9, "kinetic_energy_and_motion": "Lu 73%, O 16%"}, {"frequency_cm-1": 176, "symmetry": "B1", "allowed_in": "Raman and infrared", "gruneisen_parameter": -0.8, "slope_cm-1_per_GPa": -1.0, "kinetic_energy_and_motion": "Ru 50%, O 47%"}, {"frequency_cm-1": 188, "symmetry": "B2", "allowed_in": "Raman and infrared", "gruneisen_parameter": 4.19, "slope_cm-1_per_GPa": 5.6, "kinetic_energy_and_motion": "O 39%, Lu 37%, Ru 25%"}, {"frequency_cm-1": 204, "symmetry": "A2", "allowed_in": "Raman", "gruneisen_parameter": 0.43, "slope_cm-1_per_GPa": 0.6, "kinetic_energy_and_motion": "Ru 59%, O 37%"}, {"frequency_cm-1": 207, "symmetry": "B2", "allowed_in": "Raman and infrared", "gruneisen_parameter": 1.82, "slope_cm-1_per_GPa": 2.7, "kinetic_energy_and_motion": "Lu 54%, O 46%"}, {"frequency_cm-1": 226, "symmetry": "B2", "allowed_in": "Raman and infrared", "gruneisen_parameter": 3.0, "slope_cm-1_per_GPa": 4.8, "kinetic_energy_and_motion": "O 79%, Lu 18%"}, {"frequency_cm-1": 265, "symmetry": "A1", "allowed_in": "Raman and infrared", "gruneisen_parameter": 0.93, "slope_cm-1_per_GPa": 1.8, "kinetic_energy_and_motion": "O 77%, Ru 19%"}, {"frequency_cm-1": 268, "symmetry": "A2", "allowed_in": "Raman", "gruneisen_parameter": -0.5, "slope_cm-1_per_GPa": -0.9, "kinetic_energy_and_motion": "O 98%"}, {"frequency_cm-1": 277, "symmetry": "B1", "allowed_in": "Raman and infrared", "gruneisen_parameter": 1.42, "slope_cm-1_per_GPa": 2.8, "kinetic_energy_and_motion": "O 84%"}, {"frequency_cm-1": 289, "symmetry": "B2", "allowed_in": "Raman and infrared", "gruneisen_parameter": 2.31, "slope_cm-1_per_GPa": 4.7, "kinetic_energy_and_motion": "O 89%"}, {"frequency_cm-1": 294, "symmetry": "A1", "allowed_in": "Raman and infrared", "gruneisen_parameter": 0.89, "slope_cm-1_per_GPa": 1.9, "kinetic_energy_and_motion": "Ru 54%, O 44%"}, {"frequency_cm-1": 295, "symmetry": "B2", "allowed_in": "Raman and infrared", "gruneisen_parameter": 1.87, "slope_cm-1_per_GPa": 3.9, "kinetic_energy_and_motion": "O 97%"}, {"frequency_cm-1": 319, "symmetry": "A1", "allowed_in": "Raman and infrared", "gruneisen_parameter": 0.88, "slope_cm-1_per_GPa": 2.0, "kinetic_energy_and_motion": "O 75%, Ru 20%"}, {"frequency_cm-1": 324, "symmetry": "B1", "allowed_in": "Raman and infrared", "gruneisen_parameter": 0.18, "slope_cm-1_per_GPa": 0.4, "kinetic_energy_and_motion": "O 81%, Ru 16%"}, {"frequency_cm-1": 329, "symmetry": "A2", "allowed_in": "Raman", "gruneisen_parameter": 1.47, "slope_cm-1_per_GPa": 3.4, "kinetic_energy_and_motion": "O 93%"}, {"frequency_cm-1": 330, "symmetry": "B2", "allowed_in": "Raman and infrared", "gruneisen_parameter": 2.32, "slope_cm-1_per_GPa": 5.4, "kinetic_energy_and_motion": "O 95%"}, {"frequency_cm-1": 354, "symmetry": "A2", "allowed_in": "Raman", "gruneisen_parameter": 0.55, "slope_cm-1_per_GPa": 1.4, "kinetic_energy_and_motion": "O 87%"}, {"frequency_cm-1": 369, "symmetry": "B1", "allowed_in": "Raman and infrared", "gruneisen_parameter": 0.55, "slope_cm-1_per_GPa": 1.4, "kinetic_energy_and_motion": "O 94%"}, {"frequency_cm-1": 372, "symmetry": "B1", "allowed_in": "Raman and infrared", "gruneisen_parameter": 1.1, "slope_cm-1_per_GPa": 2.9, "kinetic_energy_and_motion": "O 87%"}, {"frequency_cm-1": 379, "symmetry": "A2", "allowed_in": "Raman", "gruneisen_parameter": 1.14, "slope_cm-1_per_GPa": 3.0, "kinetic_energy_and_motion": "O 97%"}, {"frequency_cm-1": 384, "symmetry": "B2", "allowed_in": "Raman and infrared", "gruneisen_parameter": 0.7, "slope_cm-1_per_GPa": 1.9, "kinetic_energy_and_motion": "O 94%"}, {"frequency_cm-1": 387, "symmetry": "A1", "allowed_in": "Raman and infrared", "gruneisen_parameter": 0.58, "slope_cm-1_per_GPa": 1.6, "kinetic_energy_and_motion": "O 98%"}, {"frequency_cm-1": 390, "symmetry": "B2", "allowed_in": "Raman and infrared", "gruneisen_parameter": 0.29, "slope_cm-1_per_GPa": 0.8, "kinetic_energy_and_motion": "O 73%, Ru 25%"}, {"frequency_cm-1": 397, "symmetry": "B1", "allowed_in": "Raman and infrared", "gruneisen_parameter": 0.81, "slope_cm-1_per_GPa": 2.3, "kinetic_energy_and_motion": "O 98%"}, {"frequency_cm-1": 398, "symmetry": "A1", "allowed_in": "Raman and infrared", "gruneisen_parameter": 1.55, "slope_cm-1_per_GPa": 4.4, "kinetic_energy_and_motion": "O 92%"}, {"frequency_cm-1": 399, "symmetry": "A2", "allowed_in": "Raman", "gruneisen_parameter": 0.75, "slope_cm-1_per_GPa": 2.1, "kinetic_energy_and_motion": "O 98%"}, {"frequency_cm-1": 422, "symmetry": "A1", "allowed_in": "Raman and infrared", "gruneisen_parameter": 1.64, "slope_cm-1_per_GPa": 4.9, "kinetic_energy_and_motion": "O 90%"}, {"frequency_cm-1": 426, "symmetry": "A1", "allowed_in": "Raman and infrared", "gruneisen_parameter": 0.6, "slope_cm-1_per_GPa": 1.8, "kinetic_energy_and_motion": "O 96%"}, {"frequency_cm-1": 435, "symmetry": "B2", "allowed_in": "Raman and infrared", "gruneisen_parameter": 0.96, "slope_cm-1_per_GPa": 3.0, "kinetic_energy_and_motion": "O 99%"}, {"frequency_cm-1": 461, "symmetry": "A1", "allowed_in": "Raman and infrared", "gruneisen_parameter": 1.51, "slope_cm-1_per_GPa": 4.9, "kinetic_energy_and_motion": "O 91%"}, {"frequency_cm-1": 466, "symmetry": "B1", "allowed_in": "Raman and infrared", "gruneisen_parameter": 0.63, "slope_cm-1_per_GPa": 2.1, "kinetic_energy_and_motion": "O 99%"}, {"frequency_cm-1": 497, "symmetry": "B2", "allowed_in": "Raman and infrared", "gruneisen_parameter": 1.82, "slope_cm-1_per_GPa": 6.4, "kinetic_energy_and_motion": "O 95%"}, {"frequency_cm-1": 502, "symmetry": "A1", "allowed_in": "Raman and infrared", "gruneisen_parameter": 1.34, "slope_cm-1_per_GPa": 4.8, "kinetic_energy_and_motion": "O 96%"}, {"frequency_cm-1": 511, "symmetry": "A1", "allowed_in": "Raman and infrared", "gruneisen_parameter": 1.23, "slope_cm-1_per_GPa": 4.5, "kinetic_energy_and_motion": "O 83%, Ru 16%"}, {"frequency_cm-1": 516, "symmetry": "B2", "allowed_in": "Raman and infrared", "gruneisen_parameter": 1.63, "slope_cm-1_per_GPa": 6.0, "kinetic_energy_and_motion": "O 97%"}, {"frequency_cm-1": 539, "symmetry": "B1", "allowed_in": "Raman and infrared", "gruneisen_parameter": 1.45, "slope_cm-1_per_GPa": 5.5, "kinetic_energy_and_motion": "O 87%; stretches Ru–O"}, {"frequency_cm-1": 540, "symmetry": "A2", "allowed_in": "Raman", "gruneisen_parameter": 1.54, "slope_cm-1_per_GPa": 5.9, "kinetic_energy_and_motion": "O 90%; stretches Ru–O"}, {"frequency_cm-1": 560, "symmetry": "A1", "allowed_in": "Raman and infrared", "gruneisen_parameter": 0.99, "slope_cm-1_per_GPa": 3.9, "kinetic_energy_and_motion": "O 96%"}, {"frequency_cm-1": 608, "symmetry": "B2", "allowed_in": "Raman and infrared", "gruneisen_parameter": 1.34, "slope_cm-1_per_GPa": 5.8, "kinetic_energy_and_motion": "O 97%"}, {"frequency_cm-1": 613, "symmetry": "A1", "allowed_in": "Raman and infrared", "gruneisen_parameter": 1.21, "slope_cm-1_per_GPa": 5.2, "kinetic_energy_and_motion": "O 92%; stretches Ru–O"}, {"frequency_cm-1": 650, "symmetry": "A2", "allowed_in": "Raman", "gruneisen_parameter": 0.93, "slope_cm-1_per_GPa": 4.3, "kinetic_energy_and_motion": "O 97%; stretches Ru–O"}, {"frequency_cm-1": 672, "symmetry": "B1", "allowed_in": "Raman and infrared", "gruneisen_parameter": 0.97, "slope_cm-1_per_GPa": 4.6, "kinetic_energy_and_motion": "O 99%; stretches Ru–O"}, {"frequency_cm-1": 688, "symmetry": "B1", "allowed_in": "Raman and infrared", "gruneisen_parameter": 1.05, "slope_cm-1_per_GPa": 5.1, "kinetic_energy_and_motion": "O 96%; stretches Ru–O"}, {"frequency_cm-1": 696, "symmetry": "B2", "allowed_in": "Raman and infrared", "gruneisen_parameter": 0.79, "slope_cm-1_per_GPa": 3.9, "kinetic_energy_and_motion": "O 98%; stretches Ru–O"}, {"frequency_cm-1": 741, "symmetry": "A1", "allowed_in": "Raman and infrared", "gruneisen_parameter": 0.67, "slope_cm-1_per_GPa": 3.5, "kinetic_energy_and_motion": "O 99%; stretches Ru–O"}, {"frequency_cm-1": 838, "symmetry": "B1", "allowed_in": "Raman and infrared", "gruneisen_parameter": 0.61, "slope_cm-1_per_GPa": 3.6, "kinetic_energy_and_motion": "O 100%; stretches Ru–O"}], "bulk_modulus_GPa": 141, "percent_change_of_axes_for_1_percent_of_volume": {"a": 0.22, "b": 0.17, "c": 0.61}}, "structure": {"cell": {"a": 7.199, "b": 10.224, "c": 7.316}, "sites": [["Lu", "4c", 0.2469, 0, 0], ["Lu", "4d", 0, 0.2225, 0.3291], ["Lu", "4e", 0.5, 0.2314, 0.752], ["Ru", "4c", 0.2514, 0, 0.5438], ["O", "2a", 0, 0, 0.4568], ["O", "2b", 0.5, 0, 0.6416], ["O", "4d", 0, 0.1356, 0.0605], ["O", "4e", 0.5, 0.1334, 0.0199], ["O", "8f", 0.2132, 0.1288, 0.7417], ["O", "8f", 0.2904, 0.1333, 0.3675]], "relaxed_in": "r²SCAN", "starting_structure": "a guess, made by putting other elements into another crystal's structure, and relaxing or resizing it with learned potentials"}, "ground_state": {"method": "r²SCAN", "program": "dft", "energy_above_hull_meV_per_atom": 0, "magnetic_order": "antiferromagnetic"}, "notes_on_the_results": {"notes": ["A separate calculation of its harmonic spectrum, by frozen waves, found no imaginary mode at its own wavevectors.", "The remaining notes are on the crystal's structure and ground state.", "The crystal's relaxation began in space group Cmcm with 22 atoms in the primitive cell, and didn't keep that symmetry.", "The pattern of the opposed spins is in doubt, since the order that was lowest in rougher runs seems to lack a change of structure by which the ground state gained.", "Without a U, the gap in r²SCAN of a compound with moments on an open d shell can be several times too narrow.", "The ground state leaves out spin–orbit coupling, which is strong on Ru, and can change or remove the moments, and with them the order and any gap."]}, "run_times": {"this_property": ["r²SCAN relaxation in a fixed cell, 7 runs (44 atoms, 81 k-points, spin-polarised): from 2.0 min (2 steps) to 4.9 min (6 steps) on 16 vCPUs (AMD EPYC), summing to 24 min.", "r²SCAN finite-difference Γ-point phonons with their ground state, 3 runs (44 atoms, 45 k-points, spin-polarised): 58 min to 1.8 h each on 16 vCPUs (AMD EPYC), summing to 3.7 h.", "Together these used 65 vCPU-hours."]}}